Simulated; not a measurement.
{"formula": "La3GaP", "space_group": "C2/m", "property": "Bader charges", "method": {"name": "r²SCAN+rVV10, with Bader's analysis of the density", "program": "our DFT code", "known_error": "In our tests on over 100 crystals, our DFT code's and VASP's mean charges of an element differed by 0.01 e in the median, and by about 0.3 e at most, in perchlorates, where our DFT code's match a calculation with all the electrons."}, "notes": ["Sites are numbered by element in the order of the structure's list, and are given only where an element's atoms differ by 0.05 e or more.", "A Bader charge is not an oxidation state: in a salt it's usually smaller, and in an alloy it also counts how the atoms share the space.", "Our own script averages the atoms' charges, and gives any maximum of the density on a bond between two like atoms of a non-metal or metalloid to those atoms.", "Electrons between the atoms, as in an electride, count as an atom's unless the density has a maximum there.", "The remaining notes are on the crystal's structure and ground state.", "r²SCAN+rVV10 can give a metal moments that are too large, or that the real one lacks, and can choose the wrong order."], "caution": "The crystal's structure or ground state is in some doubt; see the notes after the results.", "structure": {"cell": {"a": 15.059, "b": 4.335, "c": 9.495, "beta": 95.07}, "sites": [["La", "4i", 0.0323, 0, 0.3026], ["La", "4i", 0.2322, 0, 0.6594], ["La", "4i", 0.3683, 0, 0.0398], ["Ga", "4i", 0.4137, 0, 0.454], ["P", "4i", 0.1954, 0, 0.1541]], "relaxed_in": "r²SCAN+rVV10", "starting_structure": "a calculated one from the Alexandria database"}, "values": {"mean_charges_e": {"La": 1.12, "Ga": -1.51, "P": -1.85}, "charges_of_unlike_sites_e": {"La1": 1.07, "La2": 1.23, "La3": 1.06}, "mean_basin_volumes_Å3": {"La": 30.0, "Ga": 32.8, "P": 31.5}}, "ground_state": {"method": "r²SCAN+rVV10", "program": "our DFT code", "energy_above_hull_meV_per_atom": 87, "magnetic_order": "antiferromagnetic", "kind_of_order_is_decided_in_this_method": false}, "notes_on_the_results": {"notes": ["The remaining notes are on the crystal's structure and ground state.", "The magnetic order is undecided, since the lowest states are too close to rank with confidence."]}, "run_times": {"this_property": ["Our DFT code, r²SCAN+rVV10 single point with Bader charges (20 atoms, 162 k-points, spin-polarised): 7.5 min on 16 vCPUs (Intel Xeon)."]}}